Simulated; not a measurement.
{"formula": "BaPd2GaSn", "space_group": "P4/nmm", "property": "optical response and colour of a metal", "method": {"name": "r²SCAN", "program": "dft", "known_error": "In our tests on 21 metals, its reflectance near 633 nm missed the measured one by 4 percentage points in the median, but by 19 to 28 in copper, TiN and AuAl₂, and in an earlier test by 38 in VN."}, "notes": ["The spectrum is that of independent particles, without local fields or spin–orbit coupling. The free electrons' damping isn't calculated, but taken as 0.1 eV. The transitions between bands are smeared by 0.1 eV, and their lifetimes, which would smooth peaks and dips, are left out.", "A reflectance is a flat surface's at normal incidence, and the colour is that of its mirror reflection in daylight. They and ε are means over polarisations. The film is free-standing and has that mean ε, and the sunlight is AM1.5G. The sphere is far smaller than the wavelength, and a value for a range is a mean over photon energy.", "The lowest plasmon is taken as the first energy at which ε₁ rises through zero with an ε₂ under 2, or under 5 if that zero is sharp. The strongest peak of energy loss can lie far higher. Over 8 eV ε₁ often grazes zero, so the plasmon can be many eV wide, and another zero could have counted. Its energy hasn't been tested against measurement."], "values": {"unscreened_plasma_energy_of_free_electrons_eV": 4.19, "least_unscreened_plasma_energy_over_polarisations_eV": 3.3, "polarisation_of_plasmon_and_onset": "across c", "lowest_plasmon_eV": 11.34, "interband_onset_eV": null, "reflectance_percent": {"450 nm": 42, "550 nm": 62, "633 nm": 66, "650 nm": 67}, "permittivity_at_633_nm": {"ε1": -8.9, "ε2": 11}, "interband_ε2": {"0.5 eV": 86, "0.75 eV": 51, "1 eV": 32, "1.25 eV": 21, "1.5 eV": 18, "2 eV": 11, "3 eV": 5.8, "5 eV": 5.6}, "plasmonic_quality_−ε1/ε2_at_633_nm": 0.79, "colour_CIELAB": {"L*": 83, "a*": -3, "b*": 17, "C*": 17}, "sunlight_absorbed_by_an_opaque_piece_percent": 35, "daylight_through_a_10_nm_film_percent": 42, "width_of_hyperbolic_range_eV": 0.0, "absorption_of_a_small_sphere_in_water_um2_per_um3": {"400 to 700 nm": 34, "700 to 1350 nm": 5.4}, "mean_interband_ε2_from_800_to_2500_nm": 37}, "structure": {"origin_choice": 2, "cell": {"a": 4.685, "c": 10.502}, "sites": [["Ba", "2c", 0.25, 0.25, 0.2553], ["Pd", "2a", 0.75, 0.25, 0], ["Pd", "2c", 0.25, 0.25, 0.607], ["Ga", "2b", 0.75, 0.25, 0.5], ["Sn", "2c", 0.25, 0.25, 0.8744]], "relaxed_in": "r²SCAN", "starting_structure": "a calculated one from the Open Quantum Materials Database"}, "ground_state": {"method": "r²SCAN", "program": "dft", "energy_above_hull_meV_per_atom": 58, "magnetic_order": "none"}, "notes_on_the_results": {"notes": ["The free electrons' plasma energy is 4.19 eV (4.6 across c and 3.3 along c). The plasmon is given for light polarised across c, where the crystal conducts best. That polarisation's ε₁ first rises through zero at 3.96 eV, but with an ε₂ of 5.5 that is too damped to count as a plasmon. The lowest zero that is sharp, or has little loss, is the plasmon at 11.34 eV.", "For light polarised across c, the ε₂ of the transitions between bands is already over 1 at 0.3 eV, the lowest energy that is looked at, so no onset is given. A clear window, in which it stays under 1 just above the plasmon, is looked for only where the plasmon lies under 5 eV.", "At 633 nm, by axis, ε is −8.5 + 14i across c and −9.7 + 6.5i along c. Depending on the polarisation, it reflects 63% across c and 73% along c, a contrast of 10 points.", "Between 0.5 and 5 eV, a small sphere of it in water absorbs with its most prominent peak at 2.63 eV, where its cross-section for each volume is 52 μm² per μm³ and ε is −2.5 + 3.4i for the polarisation that absorbs most. By 5 eV that cross-section has risen further, to 69. The sphere's plasmon needs ε₁ near −3.5 and a small ε₂.", "From 5.55 eV to 6.78 eV, ε₁ is negative for one polarisation and positive for another, and that is the widest of several such stretches. But to count as hyperbolic it has to be larger in size than ε₂ in both, and no such range is 0.05 eV wide. Within that stretch it comes nearest at 6.20 eV, where ε is −0.48 + 4.3i across c and 0.69 + 4.3i along c."]}, "run_times": {"this_property": ["r²SCAN single point with independent-particle optics (10 atoms, 256 k-points, 128-point k-mesh for the optics, 173 bands, k·p interpolation between the k-points): 3.1 min on 4 vCPUs (Intel Xeon)."]}}